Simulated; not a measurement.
{"formula": "C18H12CrN3O2", "space_group": "P-1", "property": "refractive index and optical absorption", "method": {"name": "r²SCAN+rVV10 by independent particles, moved to HSE06's gap, without excitons, local fields, phonons or spin–orbit coupling", "program": "dft", "known_error": "We have no test on magnets, and in our tests on 54 other crystals with direct gaps over 1.2 eV, it missed the refractive index measured below the gap by 3% on average."}, "notes": ["In a magnet one shift for all transitions is crude, and those within an ion's own shell, which colour many such crystals, are missing.", "The onsets share the error of HSE06's gap. In our tests on 44 magnetic insulators of 3d metals, HSE06 missed the measured gap, mostly an edge of absorption, by 0.7 eV on average, and was usually too wide.", "Coordinates of k are in the reciprocal axes of the conventional cell.", "The remaining notes are on the crystal's structure and ground state.", "Without a U, the gap in r²SCAN+rVV10 of a compound with moments on an open d shell can be several times too narrow.", "r²SCAN+rVV10 can choose the wrong magnetic order, or give one to a crystal that really has none."], "caution": "The crystal's structure or ground state is in some doubt; see the notes after the results.", "values": {"refractive_index_at_long_wavelengths": 2.0, "electronic_permittivity": 3.99, "refractive_index_at_589_nm": 2.14, "refractive_index_at_589_nm_by_polarisation": {"at 24° from a": 1.83, "at 14° from b": 2.27, "at 21° from c": 2.28}, "birefringence_at_long_wavelengths": 0.382, "birefringence_at_589_nm": 0.451, "abbe_number": null, "onset_of_direct_absorption_at_1_per_μm_eV": 2.6, "onset_above_band_gap_eV": 0.04, "onset_of_direct_absorption_at_10_per_μm_eV": 2.77, "direct_absorption_at_589_nm_per_μm": 0, "efficiency_of_an_ideal_solar_cell_0.5_μm_thick_by_direct_absorption_percent": 10.4}, "structure": {"cell": {"a": 7.109, "b": 8.138, "c": 12.974, "alpha": 80.45, "beta": 76.49, "gamma": 74.74}, "sites": [["N", "2i", 0.0117, 0.3601, 0.1797], ["N", "2i", 0.2212, 0.9927, 0.6266], ["N", "2i", 0.3669, 0.7166, 0.7738], ["H", "2i", 0.0768, 0.4387, 0.7311], ["H", "2i", 0.1245, 0.7421, 0.1374], ["H", "2i", 0.2122, 0.6176, 0.4119], ["H", "2i", 0.2203, 0.917, 0.9848], ["H", "2i", 0.2268, 0.1658, 0.7228], ["H", "2i", 0.2792, 0.8203, 0.2509], ["H", "2i", 0.2923, 0.3911, 0.5702], ["H", "2i", 0.3214, 0.1081, 0.2631], ["H", "2i", 0.3341, 0.6221, 0.9705], ["H", "2i", 0.3283, 0.325, 0.384], ["H", "2i", 0.4316, 0.0683, 0.8469], ["H", "2i", 0.4501, 0.3653, 0.8591], ["Cr", "2i", 0.1692, 0.7926, 0.7365], ["C", "2i", 0.0155, 0.5153, 0.1958], ["C", "2i", 0.1143, 0.122, 0.084], ["C", "2i", 0.1273, 0.2907, 0.0911], ["C", "2i", 0.1324, 0.6132, 0.1222], ["C", "2i", 0.214, 0.7893, 0.5199], ["C", "2i", 0.2269, 0.0445, 0.9949], ["C", "2i", 0.2308, 0.7427, 0.4195], ["C", "2i", 0.2372, 0.9554, 0.5262], ["C", "2i", 0.2406, 0.1442, 0.6409], ["C", "2i", 0.2465, 0.5472, 0.0303], ["C", "2i", 0.249, 0.3803, 0.0122], ["C", "2i", 0.2692, 0.8589, 0.3284], ["C", "2i", 0.2754, 0.0725, 0.4349], ["C", "2i", 0.2773, 0.2687, 0.5548], ["C", "2i", 0.2908, 0.0205, 0.3341], ["C", "2i", 0.2953, 0.2329, 0.4524], ["C", "2i", 0.3467, 0.1335, 0.9155], ["C", "2i", 0.3594, 0.2975, 0.9218], ["O", "2i", 0.0042, 0.9479, 0.8362], ["O", "2i", 0.177, 0.6918, 0.6107]], "relaxed_in": "r²SCAN+rVV10", "starting_structure": "a measured one from the Crystallography Open Database"}, "ground_state": {"method": "r²SCAN+rVV10", "program": "dft", "energy_above_hull_meV_per_atom": 242, "magnetic_order": "ferromagnetic", "kind_of_order_is_decided_in_this_method": false}, "notes_on_the_results": {"notes": ["Every transition is moved up by 0.70 eV, which makes the least direct gap 2.59 eV, as in HSE06. The band gap in HSE06 is 2.56 eV, and without phonons nothing is absorbed between the two.", "The transition across r²SCAN+rVV10's least direct gap, at the zone-boundary point k = (0.5, 0, 0.5), is weak: its Kane energy 2|p|²/m is 0.32 eV, as a mean over polarisations. The first transition at that point whose mean Kane energy is 1 eV or more lies 1.41 eV higher.", "Some polarisation reaches 1 per μm at 2.59 eV, and at 2.93 eV all of them do, a spread of 0.34 eV. The first polarisation lies at 51° from b and the last at 37° from b, 87° apart.", "Up to 10 eV, the mean ε₂, smoothed by 0.1 eV, has peaks of 1.4 at 2.8 eV, 5.9 at 4.6 eV, 5.7 at 5.9 eV and 2.5 at 7.5 eV.", "The mean index rises by 0.2342 from 656 to 486 nm, for an Abbe number of 4.9, which doesn't count, since the crystal absorbs at or near those wavelengths.", "Sunlight (AM1.5G) offers 5.5 mA/cm² above the band gap of 2.56 eV, of which a film 500 nm thick on a mirror, with no reflection at its front, absorbs 5.0. With only the radiative loss of a perfect absorber with that gap, a film's efficiency would be 10.4%.", "The remaining notes are on the crystal's structure and ground state.", "The magnetic order is undecided, since the lowest states are too close to rank with confidence. The spins lie 7.1 Å or more apart and hardly couple, so they would be paramagnetic at all but the lowest temperatures."]}, "run_times": {"this_property": ["HSE06 single point with band energies (72 atoms, 12 k-points, bands at 7 k-points, spin-polarised): 4.2 min on 32 vCPUs (Intel Xeon).", "r²SCAN+rVV10 single point with independent-particle optics (72 atoms, 72 k-points, 307 bands, k·p interpolation between the k-points, spin-polarised): 7.1 min on 16 vCPUs (Intel Xeon).", "r²SCAN+rVV10 single point with independent-particle optics (72 atoms, 72 k-points, 1 k-point for the optics, 103 empty bands, spin-polarised): 5.8 min on 16 vCPUs (Intel Xeon).", "Together these used 5.7 vCPU-hours."]}}